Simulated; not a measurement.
{"formula": "AlVMoO7", "space_group": "Pnma", "property": "infrared spectrum", "method": {"name": "r²SCAN, from the harmonic vibrations at Γ and the Born charges", "program": "dft", "known_error": "In our tests of r²SCAN on 200 measured infrared and Raman lines of 41 crystals, half of the frequencies were within 1.6% and nine in ten within 7%, soft ones worst, but no intensity was compared with a measurement."}, "notes": ["By symmetry, the optical modes are 18Ag + 12B1g + 18B2g + 12B3g, seen in Raman spectra alone; 17B1u + 11B2u + 17B3u, seen in infrared spectra alone; and 12Au, seen in neither.", "Only a few kinds of bond are examined in naming a mode's motion, so it may also stretch others.", "The lines are at their harmonic, transverse frequencies. Stability away from Γ wasn't calculated. Intensities are areas, averaged over directions and for a mole of the formula as it's written. A relative one has the largest as 100, and is null where symmetry forbids the line. Brackets give the direction of the field that is absorbed. Only the main shares of the kinetic energy are given.", "The remaining notes are on the crystal's structure and ground state.", "In our tests on thirteen oxides of pentavalent V, the gap in r²SCAN was from 13% narrower than the measured one to 30% wider, and more often wider."], "caution": "Some of these results are doubtful; see the notes after them.", "structure": {"cell": {"a": 12.788, "b": 5.372, "c": 8.171}, "sites": [["Al", "4c", 0.1123, 0.25, 0.2346], ["V", "4c", 0.0132, 0.25, 0.5695], ["Mo", "4c", 0.3555, 0.25, 0.454], ["O", "4c", 0.0921, 0.25, 0.7177], ["O", "4c", 0.2468, 0.25, 0.322], ["O", "4c", 0.4731, 0.25, 0.3423], ["O", "8d", 0.07, 0.0209, 0.4026], ["O", "8d", 0.1482, 0.008, 0.0848]], "relaxed_in": "r²SCAN", "starting_structure": "a measured one from the Crystallography Open Database"}, "values": {"infrared_active_lines": 45, "strongest_line_cm-1": 912, "its_intensity_km_per_mol": 1262, "total_intensity_km_per_mol": 9712, "highest_polar_longitudinal_frequency_cm-1": 1093, "lines": [{"frequency_cm-1": 42, "symmetry": "Au", "relative_intensity": null, "raman_active": false, "kinetic_energy": "O 50%, Mo 37%"}, {"frequency_cm-1": 64, "symmetry": "B3g", "relative_intensity": null, "raman_active": true, "kinetic_energy": "O 62%, Mo 33%"}, {"frequency_cm-1": 64, "symmetry": "B1g", "relative_intensity": null, "raman_active": true, "kinetic_energy": "O 61%, Mo 34%"}, {"frequency_cm-1": 67, "symmetry": "B2u (∥ b)", "relative_intensity": 1, "raman_active": false, "kinetic_energy": "O 82%"}, {"frequency_cm-1": 69, "symmetry": "B2g", "relative_intensity": null, "raman_active": true, "kinetic_energy": "O 86%"}, {"frequency_cm-1": 76, "symmetry": "B3u (∥ a)", "relative_intensity": 0, "raman_active": false, "kinetic_energy": "O 45%, V 34%, Mo 15%"}, {"frequency_cm-1": 86, "symmetry": "B1g", "relative_intensity": null, "raman_active": true, "kinetic_energy": "O 96%"}, {"frequency_cm-1": 88, "symmetry": "B1u (∥ c)", "relative_intensity": 0, "raman_active": false, "kinetic_energy": "O 50%, V 48%"}, {"frequency_cm-1": 89, "symmetry": "Au", "relative_intensity": null, "raman_active": false, "kinetic_energy": "O 64%, V 34%"}, {"frequency_cm-1": 96, "symmetry": "Ag", "relative_intensity": null, "raman_active": true, "kinetic_energy": "O 68%, Mo 17%"}, {"frequency_cm-1": 116, "symmetry": "B3g", "relative_intensity": null, "raman_active": true, "kinetic_energy": "O 85%"}, {"frequency_cm-1": 118, "symmetry": "Ag", "relative_intensity": null, "raman_active": true, "kinetic_energy": "Mo 49%, O 47%"}, {"frequency_cm-1": 128, "symmetry": "B3u (∥ a)", "relative_intensity": 0, "raman_active": false, "kinetic_energy": "O 47%, V 27%, Mo 23%"}, {"frequency_cm-1": 143, "symmetry": "B2g", "relative_intensity": null, "raman_active": true, "kinetic_energy": "O 78%"}, {"frequency_cm-1": 146, "symmetry": "B3g", "relative_intensity": null, "raman_active": true, "kinetic_energy": "O 76%"}, {"frequency_cm-1": 147, "symmetry": "Ag", "relative_intensity": null, "raman_active": true, "kinetic_energy": "O 84%"}, {"frequency_cm-1": 151, "symmetry": "B2u (∥ b)", "relative_intensity": 0, "raman_active": false, "kinetic_energy": "O 67%, V 18%"}, {"frequency_cm-1": 159, "symmetry": "B1u (∥ c)", "relative_intensity": 0, "raman_active": false, "kinetic_energy": "O 48%, Mo 32%, V 17%"}, {"frequency_cm-1": 163, "symmetry": "Au", "relative_intensity": null, "raman_active": false, "kinetic_energy": "O 83%"}, {"frequency_cm-1": 170, "symmetry": "B2g", "relative_intensity": null, "raman_active": true, "kinetic_energy": "Mo 59%, O 33%"}, {"frequency_cm-1": 177, "symmetry": "Ag", "relative_intensity": null, "raman_active": true, "kinetic_energy": "Mo 48%, O 35%"}, {"frequency_cm-1": 180, "symmetry": "B1u (∥ c)", "relative_intensity": 0, "raman_active": false, "kinetic_energy": "Mo 49%, O 40%"}, {"frequency_cm-1": 191, "symmetry": "Au", "relative_intensity": null, "raman_active": false, "kinetic_energy": "O 95%"}, {"frequency_cm-1": 195, "symmetry": "B3u (∥ a)", "relative_intensity": 0, "raman_active": false, "kinetic_energy": "O 46%, Mo 38%, V 16%"}, {"frequency_cm-1": 202, "symmetry": "B1g", "relative_intensity": null, "raman_active": true, "kinetic_energy": "O 68%, Mo 17%"}, {"frequency_cm-1": 211, "symmetry": "B1g", "relative_intensity": null, "raman_active": true, "kinetic_energy": "O 85%"}, {"frequency_cm-1": 216, "symmetry": "B2u (∥ b)", "relative_intensity": 0, "raman_active": false, "kinetic_energy": "O 90%"}, {"frequency_cm-1": 219, "symmetry": "B3g", "relative_intensity": null, "raman_active": true, "kinetic_energy": "O 93%"}, {"frequency_cm-1": 219, "symmetry": "B3u (∥ a)", "relative_intensity": 0, "raman_active": false, "kinetic_energy": "O 94%"}, {"frequency_cm-1": 221, "symmetry": "B2g", "relative_intensity": null, "raman_active": true, "kinetic_energy": "Mo 51%, O 37%"}, {"frequency_cm-1": 228, "symmetry": "B1u (∥ c)", "relative_intensity": 0, "raman_active": false, "kinetic_energy": "O 91%"}, {"frequency_cm-1": 235, "symmetry": "Au", "relative_intensity": null, "raman_active": false, "kinetic_energy": "O 78%"}, {"frequency_cm-1": 240, "symmetry": "Ag", "relative_intensity": null, "raman_active": true, "kinetic_energy": "V 64%, O 34%"}, {"frequency_cm-1": 243, "symmetry": "B2g", "relative_intensity": null, "raman_active": true, "kinetic_energy": "V 51%, O 33%"}, {"frequency_cm-1": 246, "symmetry": "B1g", "relative_intensity": null, "raman_active": true, "kinetic_energy": "O 90%"}, {"frequency_cm-1": 251, "symmetry": "B2u (∥ b)", "relative_intensity": 0, "raman_active": false, "kinetic_energy": "O 96%"}, {"frequency_cm-1": 252, "symmetry": "B3u (∥ a)", "relative_intensity": 0, "raman_active": false, "kinetic_energy": "O 81%, V 16%"}, {"frequency_cm-1": 264, "symmetry": "B1u (∥ c)", "relative_intensity": 0, "raman_active": false, "kinetic_energy": "O 81%"}, {"frequency_cm-1": 267, "symmetry": "B3g", "relative_intensity": null, "raman_active": true, "kinetic_energy": "O 92%"}, {"frequency_cm-1": 281, "symmetry": "B2u (∥ b)", "relative_intensity": 5, "raman_active": false, "kinetic_energy": "O 87%"}, {"frequency_cm-1": 290, "symmetry": "Au", "relative_intensity": null, "raman_active": false, "kinetic_energy": "O 90%"}, {"frequency_cm-1": 292, "symmetry": "B2u (∥ b)", "relative_intensity": 54, "raman_active": false, "kinetic_energy": "O 83%"}, {"frequency_cm-1": 300, "symmetry": "B2g", "relative_intensity": null, "raman_active": true, "kinetic_energy": "O 70%, Al 16%"}, {"frequency_cm-1": 302, "symmetry": "B1u (∥ c)", "relative_intensity": 5, "raman_active": false, "kinetic_energy": "O 71%"}, {"frequency_cm-1": 304, "symmetry": "Au", "relative_intensity": null, "raman_active": false, "kinetic_energy": "O 80%"}, {"frequency_cm-1": 308, "symmetry": "Ag", "relative_intensity": null, "raman_active": true, "kinetic_energy": "V 62%, O 36%"}, {"frequency_cm-1": 310, "symmetry": "B2g", "relative_intensity": null, "raman_active": true, "kinetic_energy": "V 59%, O 37%"}, {"frequency_cm-1": 311, "symmetry": "B3u (∥ a)", "relative_intensity": 3, "raman_active": false, "kinetic_energy": "O 70%, Mo 20%"}, {"frequency_cm-1": 311, "symmetry": "B1g", "relative_intensity": null, "raman_active": true, "kinetic_energy": "O 91%"}, {"frequency_cm-1": 315, "symmetry": "Ag", "relative_intensity": null, "raman_active": true, "kinetic_energy": "O 82%"}, {"frequency_cm-1": 320, "symmetry": "Au", "relative_intensity": null, "raman_active": false, "kinetic_energy": "O 78%"}, {"frequency_cm-1": 327, "symmetry": "B3g", "relative_intensity": null, "raman_active": true, "kinetic_energy": "O 86%"}, {"frequency_cm-1": 336, "symmetry": "B1u (∥ c)", "relative_intensity": 11, "raman_active": false, "kinetic_energy": "O 73%"}, {"frequency_cm-1": 336, "symmetry": "B2g", "relative_intensity": null, "raman_active": true, "kinetic_energy": "O 73%, Al 18%"}, {"frequency_cm-1": 340, "symmetry": "B2u (∥ b)", "relative_intensity": 87, "raman_active": false, "kinetic_energy": "O 76%"}, {"frequency_cm-1": 348, "symmetry": "B1g", "relative_intensity": null, "raman_active": true, "kinetic_energy": "O 77%"}, {"frequency_cm-1": 350, "symmetry": "B3g", "relative_intensity": null, "raman_active": true, "kinetic_energy": "O 77%"}, {"frequency_cm-1": 352, "symmetry": "B3u (∥ a)", "relative_intensity": 1, "raman_active": false, "kinetic_energy": "O 83%"}, {"frequency_cm-1": 356, "symmetry": "Ag", "relative_intensity": null, "raman_active": true, "kinetic_energy": "O 79%"}, {"frequency_cm-1": 367, "symmetry": "B1u (∥ c)", "relative_intensity": 19, "raman_active": false, "kinetic_energy": "O 85%"}, {"frequency_cm-1": 369, "symmetry": "Ag", "relative_intensity": null, "raman_active": true, "kinetic_energy": "O 79%, Mo 16%"}, {"frequency_cm-1": 376, "symmetry": "B2g", "relative_intensity": null, "raman_active": true, "kinetic_energy": "O 82%"}, {"frequency_cm-1": 388, "symmetry": "B3u (∥ a)", "relative_intensity": 0, "raman_active": false, "kinetic_energy": "O 77%, Mo 19%"}, {"frequency_cm-1": 388, "symmetry": "Ag", "relative_intensity": null, "raman_active": true, "kinetic_energy": "O 92%"}, {"frequency_cm-1": 388, "symmetry": "B2g", "relative_intensity": null, "raman_active": true, "kinetic_energy": "O 91%"}, {"frequency_cm-1": 389, "symmetry": "B3g", "relative_intensity": null, "raman_active": true, "kinetic_energy": "O 65%, Al 18%"}, {"frequency_cm-1": 396, "symmetry": "Au", "relative_intensity": null, "raman_active": false, "kinetic_energy": "O 78%, Al 18%"}, {"frequency_cm-1": 397, "symmetry": "B2u (∥ b)", "relative_intensity": 17, "raman_active": false, "kinetic_energy": "O 81%"}, {"frequency_cm-1": 398, "symmetry": "B1g", "relative_intensity": null, "raman_active": true, "kinetic_energy": "O 70%, V 16%"}, {"frequency_cm-1": 416, "symmetry": "B3u (∥ a)", "relative_intensity": 10, "raman_active": false, "kinetic_energy": "Al 56%, O 28%"}, {"frequency_cm-1": 423, "symmetry": "B1u (∥ c)", "relative_intensity": 3, "raman_active": false, "kinetic_energy": "O 51%, Al 27%, Mo 17%"}, {"frequency_cm-1": 431, "symmetry": "B2u (∥ b)", "relative_intensity": 21, "raman_active": false, "kinetic_energy": "Al 64%, O 27%"}, {"frequency_cm-1": 434, "symmetry": "B3u (∥ a)", "relative_intensity": 60, "raman_active": false, "kinetic_energy": "Al 51%, O 43%"}, {"frequency_cm-1": 434, "symmetry": "Ag", "relative_intensity": null, "raman_active": true, "kinetic_energy": "Al 76%"}, {"frequency_cm-1": 436, "symmetry": "B3g", "relative_intensity": null, "raman_active": true, "kinetic_energy": "O 59%, Al 36%"}, {"frequency_cm-1": 437, "symmetry": "B1g", "relative_intensity": null, "raman_active": true, "kinetic_energy": "O 58%, Al 38%"}, {"frequency_cm-1": 440, "symmetry": "Au", "relative_intensity": null, "raman_active": false, "kinetic_energy": "Al 57%, O 34%"}, {"frequency_cm-1": 469, "symmetry": "B2g", "relative_intensity": null, "raman_active": true, "kinetic_energy": "Al 71%, O 22%"}, {"frequency_cm-1": 474, "symmetry": "Ag", "relative_intensity": null, "raman_active": true, "kinetic_energy": "Al 68%, O 28%"}, {"frequency_cm-1": 477, "symmetry": "B1u (∥ c)", "relative_intensity": 40, "raman_active": false, "kinetic_energy": "Al 48%, O 43%"}, {"frequency_cm-1": 481, "symmetry": "B3u (∥ a)", "relative_intensity": 2, "raman_active": false, "kinetic_energy": "O 48%, Al 47%"}, {"frequency_cm-1": 492, "symmetry": "B1u (∥ c)", "relative_intensity": 2, "raman_active": false, "kinetic_energy": "Al 66%, O 32%"}, {"frequency_cm-1": 496, "symmetry": "B2g", "relative_intensity": null, "raman_active": true, "kinetic_energy": "Al 48%, O 47%"}, {"frequency_cm-1": 511, "symmetry": "B3g", "relative_intensity": null, "raman_active": true, "kinetic_energy": "O 43%, V 40%, Al 15%"}, {"frequency_cm-1": 513, "symmetry": "B1g", "relative_intensity": null, "raman_active": true, "kinetic_energy": "O 43%, V 39%, Al 17%"}, {"frequency_cm-1": 520, "symmetry": "Ag", "relative_intensity": null, "raman_active": true, "kinetic_energy": "O 90%"}, {"frequency_cm-1": 524, "symmetry": "B2g", "relative_intensity": null, "raman_active": true, "kinetic_energy": "O 78%, Al 20%"}, {"frequency_cm-1": 583, "symmetry": "Au", "relative_intensity": null, "raman_active": false, "kinetic_energy": "O 87%", "motion": "stretches V–O"}, {"frequency_cm-1": 583, "symmetry": "B2u (∥ b)", "relative_intensity": 70, "raman_active": false, "kinetic_energy": "O 87%", "motion": "stretches V–O"}, {"frequency_cm-1": 601, "symmetry": "B1u (∥ c)", "relative_intensity": 14, "raman_active": false, "kinetic_energy": "O 67%, V 31%"}, {"frequency_cm-1": 604, "symmetry": "B3u (∥ a)", "relative_intensity": 3, "raman_active": false, "kinetic_energy": "O 66%, V 31%"}, {"frequency_cm-1": 701, "symmetry": "B3g", "relative_intensity": null, "raman_active": true, "kinetic_energy": "O 77%, V 23%", "motion": "stretches V–O"}, {"frequency_cm-1": 702, "symmetry": "B1g", "relative_intensity": null, "raman_active": true, "kinetic_energy": "O 76%, V 23%", "motion": "stretches V–O"}, {"frequency_cm-1": 771, "symmetry": "Ag", "relative_intensity": null, "raman_active": true, "kinetic_energy": "O 94%", "motion": "stretches V–O"}, {"frequency_cm-1": 771, "symmetry": "B2g", "relative_intensity": null, "raman_active": true, "kinetic_energy": "O 95%", "motion": "stretches V–O"}, {"frequency_cm-1": 783, "symmetry": "B1u (∥ c)", "relative_intensity": 0, "raman_active": false, "kinetic_energy": "O 89%", "motion": "stretches V–O"}, {"frequency_cm-1": 791, "symmetry": "B3u (∥ a)", "relative_intensity": 17, "raman_active": false, "kinetic_energy": "O 90%", "motion": "stretches V–O"}, {"frequency_cm-1": 876, "symmetry": "Ag", "relative_intensity": null, "raman_active": true, "kinetic_energy": "O 83%, Mo 17%"}, {"frequency_cm-1": 895, "symmetry": "B1u (∥ c)", "relative_intensity": 71, "raman_active": false, "kinetic_energy": "O 83%, Mo 16%"}, {"frequency_cm-1": 896, "symmetry": "B2g", "relative_intensity": null, "raman_active": true, "kinetic_energy": "O 82%, Mo 17%"}, {"frequency_cm-1": 897, "symmetry": "B3g", "relative_intensity": null, "raman_active": true, "kinetic_energy": "O 84%, Mo 15%"}, {"frequency_cm-1": 898, "symmetry": "B1g", "relative_intensity": null, "raman_active": true, "kinetic_energy": "O 84%, Mo 15%"}, {"frequency_cm-1": 900, "symmetry": "B2u (∥ b)", "relative_intensity": 100, "raman_active": false, "kinetic_energy": "O 85%, Mo 15%"}, {"frequency_cm-1": 901, "symmetry": "Au", "relative_intensity": null, "raman_active": false, "kinetic_energy": "O 84%, Mo 15%"}, {"frequency_cm-1": 912, "symmetry": "B3u (∥ a)", "relative_intensity": 100, "raman_active": false, "kinetic_energy": "O 84%, Mo 16%"}, {"frequency_cm-1": 918, "symmetry": "Ag", "relative_intensity": null, "raman_active": true, "kinetic_energy": "O 83%, Mo 17%"}, {"frequency_cm-1": 996, "symmetry": "B1u (∥ c)", "relative_intensity": 7, "raman_active": false, "kinetic_energy": "O 86%"}, {"frequency_cm-1": 1008, "symmetry": "B3u (∥ a)", "relative_intensity": 0, "raman_active": false, "kinetic_energy": "O 93%"}, {"frequency_cm-1": 1018, "symmetry": "B2g", "relative_intensity": null, "raman_active": true, "kinetic_energy": "O 88%"}, {"frequency_cm-1": 1039, "symmetry": "B3u (∥ a)", "relative_intensity": 0, "raman_active": false, "kinetic_energy": "O 87%"}, {"frequency_cm-1": 1046, "symmetry": "B2g", "relative_intensity": null, "raman_active": true, "kinetic_energy": "O 89%"}, {"frequency_cm-1": 1048, "symmetry": "Ag", "relative_intensity": null, "raman_active": true, "kinetic_energy": "O 94%"}, {"frequency_cm-1": 1050, "symmetry": "B1u (∥ c)", "relative_intensity": 27, "raman_active": false, "kinetic_energy": "O 90%"}, {"frequency_cm-1": 1064, "symmetry": "B3u (∥ a)", "relative_intensity": 9, "raman_active": false, "kinetic_energy": "O 79%, V 18%", "motion": "stretches V–O"}, {"frequency_cm-1": 1071, "symmetry": "B1u (∥ c)", "relative_intensity": 5, "raman_active": false, "kinetic_energy": "O 79%, V 19%", "motion": "stretches V–O"}, {"frequency_cm-1": 1075, "symmetry": "Ag", "relative_intensity": null, "raman_active": true, "kinetic_energy": "O 79%, V 20%", "motion": "stretches V–O"}, {"frequency_cm-1": 1083, "symmetry": "B2g", "relative_intensity": null, "raman_active": true, "kinetic_energy": "O 79%, V 18%", "motion": "stretches V–O"}]}, "ground_state": {"method": "r²SCAN", "program": "dft", "energy_above_hull_meV_per_atom": 1, "magnetic_order": "none"}, "notes_on_the_results": {"notes": ["The second strongest line, at 900 cm⁻¹, is 100% as strong as the strongest, so a small error could make them change places.", "The Born charges, as means over directions and each element's atoms, are 4.33 for Al, 3.81 for V, 4.15 for Mo and −1.75 for O. A line's dipole needn't follow from the mean Born charges, since their principal values run from 2.12 to 6.57 for V and from −4.06 to −0.43 for O."]}, "run_times": {"this_property": ["r²SCAN DFPT Γ-point phonons, permittivity and Born charges with their ground state (40 atoms, 36 k-points, further k-points of its own for the field's response): 2.4 min on 16 vCPUs (AMD EPYC)."]}}